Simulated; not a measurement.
{"formula": "LaZn", "space_group": "Pnma", "property": "optical response and colour of a metal", "method": {"name": "r²SCAN", "program": "dft", "known_error": "In our tests on 21 metals, its reflectance near 633 nm missed the measured one by 4 percentage points in the median, but by 19 to 28 in copper, TiN and AuAl₂, and in an earlier test by 38 in VN."}, "notes": ["The spectrum is that of independent particles, without local fields or spin–orbit coupling. The free electrons' damping isn't calculated, but taken as 0.1 eV. The transitions between bands are smeared by 0.1 eV, and their lifetimes, which would smooth peaks and dips, are left out.", "A reflectance is a flat surface's at normal incidence, and the colour is that of its mirror reflection in daylight. They and ε are means over polarisations. The film is free-standing and has that mean ε, and the sunlight is AM1.5G. The sphere is far smaller than the wavelength, and a value for a range is a mean over photon energy.", "r²SCAN misplaces the f levels of La, so the transitions from or to them are unreliable.", "The lowest plasmon is taken as the first energy at which ε₁ rises through zero with an ε₂ under 2, or under 5 if that zero is sharp. The strongest peak of energy loss can lie far higher. Over 8 eV ε₁ often grazes zero, so the plasmon can be many eV wide, and another zero could have counted. Its energy hasn't been tested against measurement."], "values": {"unscreened_plasma_energy_of_free_electrons_eV": 3.08, "least_unscreened_plasma_energy_over_polarisations_eV": 3.02, "polarisation_of_plasmon_and_onset": "none, as they are those of the mean ε", "lowest_plasmon_eV": 11.55, "interband_onset_eV": null, "reflectance_percent": {"450 nm": 60, "550 nm": 66, "633 nm": 64, "650 nm": 63}, "permittivity_at_633_nm": {"ε1": -7.4, "ε2": 29}, "interband_ε2": {"0.5 eV": 42, "0.75 eV": 34, "1 eV": 34, "1.25 eV": 35, "1.5 eV": 34, "2 eV": 27, "3 eV": 7.6, "5 eV": 3.1}, "plasmonic_quality_−ε1/ε2_at_633_nm": 0.26, "colour_CIELAB": {"L*": 85, "a*": -4, "b*": 5, "C*": 6}, "sunlight_absorbed_by_an_opaque_piece_percent": 39, "daylight_through_a_10_nm_film_percent": 20, "width_of_hyperbolic_range_eV": 0.0, "absorption_of_a_small_sphere_in_water_um2_per_um3": {"400 to 700 nm": 20, "700 to 1350 nm": 4.3}, "mean_interband_ε2_from_800_to_2500_nm": 35}, "structure": {"cell": {"a": 8.82, "b": 4.474, "c": 5.505}, "sites": [["La", "4c", 0.1765, 0.25, 0.0696], ["Zn", "4c", 0.0209, 0.25, 0.5857]], "relaxed_in": "r²SCAN", "starting_structure": "a calculated one from the Alexandria database"}, "ground_state": {"method": "r²SCAN", "program": "dft", "energy_above_hull_meV_per_atom": 31, "magnetic_order": "none"}, "notes_on_the_results": {"notes": ["The free electrons' plasma energy is 3.08 eV (3.2 along a, 3.0 along b and 3.1 along c). The mean ε₁ first rises through zero at 0.65 eV, but with an ε₂ of 41 that is too damped to count as a plasmon. The lowest zero that is sharp, or has little loss, is the plasmon at 11.55 eV.", "Up to 8 eV, the mean ε₂ of the transitions between bands has local peaks of 9.6 at 3.4 eV and 3.8 at 6.2 eV. It is already over 1 at 0.3 eV, the lowest energy that is looked at, so no onset is given. A clear window, in which it stays under 1 just above the plasmon, is looked for only where the plasmon lies under 5 eV.", "At 633 nm, depending on the polarisation, it reflects 64% along a, 60% along b and 68% along c, a contrast of 8 points.", "Between 0.5 and 5 eV, a small sphere of it in water absorbs with its most prominent peak at 4.99 eV, where its cross-section for each volume is 175 μm² per μm³ and ε is −3.2 + 2.2i for the polarisation that absorbs most. The sphere's plasmon needs ε₁ near −3.5 and a small ε₂.", "From 3.32 eV to 4.21 eV, ε₁ is negative for one polarisation and positive for another, and that is the widest of several such stretches. But to count as hyperbolic it has to be larger in size than ε₂ in both, and no such range is 0.05 eV wide. Within that stretch it comes nearest at 4.08 eV, where ε is −3.1 + 7.8i along a, 1.6 + 9.5i along b and −7.0 + 6.7i along c.", "The remaining notes are on the crystal's structure and ground state.", "The crystal lies 31 meV per atom above another structure of this formula, a measured one (COD 9008827) in space group Pm-3m."]}, "run_times": {"this_property": ["r²SCAN single point with independent-particle optics (8 atoms, 288 k-points, 144-point k-mesh for the optics, 156 bands, k·p interpolation between the k-points): 2.3 min on 4 vCPUs (Intel Xeon)."]}}